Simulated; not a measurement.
{"series": "Core levels after adsorption of C6H6 on bare silicides and aluminides", "what_changes": "the compound", "about": "These values are gathered from the members' own records, and the series may have further members that aren't given here. A pair of members is compared in the methods that have both. The methods disagree on it if two put it in opposite orders, each by more than any stated margin, and it's otherwise too close to tell if one is within that margin. Signs are counted likewise. A percentage is null where the mean size is within the margin. Agreement between methods doesn't show that they're right.", "quantities": [{"quantity": "C 1s binding energy from the Fermi level, in eV", "methods_and_checks": ["Plane-wave PAW DFT in VASP 6.6.1, as the difference of total energies with and without a core hole, corrected on a surface for the hole's periodic images. Each functional takes the same structure, which r²SCAN+rVV10 in our DFT code relaxed, mostly from a learned potential's proposal. Each element's binding energies are tied to one measured line, so the functionals' agreement on their size shows little, and it's their changes between members that test them. The runs have a frozen core, and on our test molecules r²SCAN's 2p shifts of Al, Si, P and S were on average 6 to 7% larger than all-electron PySCF's, by up to 0.6 eV, and some metals' were off by as large a share or more. A small shift whose initial- and final-state parts nearly cancel can be off by a larger one. A member with unlike atoms of an element gives the sort that its note names. Unless the quantity names an element, that atom can be of another element from one member to the next, as the one that binds comes first. Outside metals each face has its own zero, its vacuum level, so a change of binding energy between faces includes that of their potentials, and spectra wouldn't show it as it stands. Members can differ in their site and coverage, and their own records have the known errors."], "members": [{"member": "bare CoSi₂(111), ending in a Si–Co–Si trilayer", "note": "1s of C in C6H6, bonded to H and 2 C, and to Si and Co of the surface; its sort is unchecked against measurements", "r²SCAN": 284.82, "RPBE": 284.83, "PBEsol": 284.95}, {"member": "bare NiSi(010), in the setting Pnma, whose b is the shortest axis", "note": "1s of C in C6H6, bonded to H and 2 C, and to Si of the surface; its sort is unchecked against measurements", "r²SCAN": 284.57, "RPBE": 284.55, "PBEsol": 284.63}], "agreement": {"margin": 0.1, "all methods": {"on_each_member's_sign": {"agree": 2, "disagree": 0}, "on_each_pair's_order": {"agree": 1, "disagree": 0}}, "RPBE against r²SCAN": {"on_each_member's_sign": {"agree": 2, "disagree": 0}, "on_each_pair's_order": {"agree": 1, "disagree": 0}, "mean_difference": -0.005, "mean_absolute_difference_as_percent_of_the_mean_size": 0.0, "mean_absolute_difference_in_changes_between_members_as_percent_of_their_mean_size": 12.0}, "PBEsol against r²SCAN": {"on_each_member's_sign": {"agree": 2, "disagree": 0}, "on_each_pair's_order": {"agree": 1, "disagree": 0}, "mean_difference": 0.095, "mean_absolute_difference_as_percent_of_the_mean_size": 0.0, "mean_absolute_difference_in_changes_between_members_as_percent_of_their_mean_size": 28.0}}}, {"quantity": "shift from free C6H6's C bonded to H and 2 C, in eV", "methods_and_checks": ["Plane-wave PAW DFT in VASP 6.6.1, as the difference of total energies with and without a core hole, corrected on a surface for the hole's periodic images. Each functional takes the same structure, which r²SCAN+rVV10 in our DFT code relaxed, mostly from a learned potential's proposal. Each element's binding energies are tied to one measured line, so the functionals' agreement on their size shows little, and it's their changes between members that test them. The runs have a frozen core, and on our test molecules r²SCAN's 2p shifts of Al, Si, P and S were on average 6 to 7% larger than all-electron PySCF's, by up to 0.6 eV, and some metals' were off by as large a share or more. A small shift whose initial- and final-state parts nearly cancel can be off by a larger one. A member with unlike atoms of an element gives the sort that its note names. Unless the quantity names an element, that atom can be of another element from one member to the next, as the one that binds comes first. Outside metals each face has its own zero, its vacuum level, so a change of binding energy between faces includes that of their potentials, and spectra wouldn't show it as it stands. Members can differ in their site and coverage, and their own records have the known errors."], "members": [{"member": "bare CoSi₂(111), ending in a Si–Co–Si trilayer", "note": "1s of C in C6H6, bonded to H and 2 C, and to Si and Co of the surface; counted from free C6H6's C bonded to H and 2 C; its sort is unchecked against measurements", "r²SCAN": -0.21, "RPBE": -0.35, "PBEsol": -0.26}, {"member": "bare NiSi(010), in the setting Pnma, whose b is the shortest axis", "note": "1s of C in C6H6, bonded to H and 2 C, and to Si of the surface; counted from free C6H6's C bonded to H and 2 C; its sort is unchecked against measurements", "r²SCAN": -1.02, "RPBE": -1.15, "PBEsol": -1.05}], "agreement": {"margin": 0.1, "all methods": {"on_each_member's_sign": {"agree": 2, "disagree": 0}, "on_each_pair's_order": {"agree": 1, "disagree": 0}}, "RPBE against r²SCAN": {"on_each_member's_sign": {"agree": 2, "disagree": 0}, "on_each_pair's_order": {"agree": 1, "disagree": 0}, "mean_difference": -0.135, "mean_absolute_difference_as_percent_of_the_mean_size": 22.0, "mean_absolute_difference_in_changes_between_members_as_percent_of_their_mean_size": 1.2}, "PBEsol against r²SCAN": {"on_each_member's_sign": {"agree": 2, "disagree": 0}, "on_each_pair's_order": {"agree": 1, "disagree": 0}, "mean_difference": -0.04, "mean_absolute_difference_as_percent_of_the_mean_size": 6.5, "mean_absolute_difference_in_changes_between_members_as_percent_of_their_mean_size": 2.5}}}, {"quantity": "shift from the substrate's own line, of a surface atom that the species has changed, in eV", "methods_and_checks": ["Plane-wave PAW DFT in VASP 6.6.1, as the difference of total energies with and without a core hole, corrected on a surface for the hole's periodic images. Each functional takes the same structure, which r²SCAN+rVV10 in our DFT code relaxed, mostly from a learned potential's proposal. Each element's binding energies are tied to one measured line, so the functionals' agreement on their size shows little, and it's their changes between members that test them. The runs have a frozen core, and on our test molecules r²SCAN's 2p shifts of Al, Si, P and S were on average 6 to 7% larger than all-electron PySCF's, by up to 0.6 eV, and some metals' were off by as large a share or more. A small shift whose initial- and final-state parts nearly cancel can be off by a larger one. A member with unlike atoms of an element gives the sort that its note names. Unless the quantity names an element, that atom can be of another element from one member to the next, as the one that binds comes first. Outside metals each face has its own zero, its vacuum level, so a change of binding energy between faces includes that of their potentials, and spectra wouldn't show it as it stands. Members can differ in their site and coverage, and their own records have the known errors."], "members": [{"member": "bare CoSi₂(111), ending in a Si–Co–Si trilayer", "note": "2p3/2 of surface Co bonded to 7 Si, and to 2 C of the species; its sort is unchecked against measurements", "r²SCAN": 0.12, "RPBE": 0.08, "PBEsol": 0.1}, {"member": "bare NiSi(010), in the setting Pnma, whose b is the shortest axis", "note": "2p3/2 of surface Ni bonded to 4 Si, and to 2 C of the species; its sort is unchecked against measurements", "r²SCAN": -0.57, "RPBE": -0.54, "PBEsol": -0.53}], "agreement": {"margin": 0.1, "all methods": {"on_each_member's_sign": {"agree": 1, "disagree": 0, "too_close_to_tell": 1}, "on_each_pair's_order": {"agree": 1, "disagree": 0}}, "RPBE against r²SCAN": {"on_each_member's_sign": {"agree": 1, "disagree": 0, "too_close_to_tell": 1}, "on_each_pair's_order": {"agree": 1, "disagree": 0}, "mean_difference": -0.005, "mean_absolute_difference_as_percent_of_the_mean_size": 10.1, "mean_absolute_difference_in_changes_between_members_as_percent_of_their_mean_size": 10.1}, "PBEsol against r²SCAN": {"on_each_member's_sign": {"agree": 1, "disagree": 0, "too_close_to_tell": 1}, "on_each_pair's_order": {"agree": 1, "disagree": 0}, "mean_difference": 0.01, "mean_absolute_difference_as_percent_of_the_mean_size": 8.7, "mean_absolute_difference_in_changes_between_members_as_percent_of_their_mean_size": 8.7}}}]}